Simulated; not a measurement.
{"film": "amorphous InGaZnO₄ of low density (5.53 g/cm³)", "defect": "an oxygen vacancy", "method": "Plane-wave PAW DFT in VASP 6.6.1, with the potentials In_d, Ga_d_GW, Zn, O and H, at 450 eV, in a periodic amorphous cell of about 72 metal atoms, made self-consistent at the one k-point (¼, ¼, ¼). Each run begins with a rough one in PBEsol, which in a charged cell gives a BRMIX warning, as it starts from neutral atoms. Every run is a single point at a structure that r²SCAN relaxed in our DFT code, in a cell that a learned potential had quenched. A defect's structure is a minimum from a search about one site. It needn't be the lowest there, nor its charge the stable one. The cell has one defect for about 100 O, and a uniform background cancels any charge. Its O are matched to the perfect film's by the least movement, which also names any vacant site, and a distance from the defect is from the nearest of that site and its H. r²SCAN and LAK are meta-GGAs, and HSE06 is a screened hybrid. A hyperfine coupling, as ESR or ENDOR sees it, is between the cell's one unpaired electron and a nucleus, with the atoms at rest, scalar relativity and no spin–orbit coupling. It has an isotropic (Fermi contact) part and a dipolar one, and its principal values include both. The core's polarisation is included for O, and left out for the metals. The nuclear g-factors are 5.586 for ¹H, −0.758 for ¹⁷O, 1.231 for ¹¹⁵In, 1.344 for ⁶⁹Ga and 0.350 for ⁶⁷Zn, from PySCF's table. An atom's spin is that within its own sphere, so the atoms' spins add up to less than one, and H's small sphere holds only about 37% of a neutral H atom's. The spread is the share of the atoms over which the spin lies, by the participation ratio of their spins' sizes. The pattern's standard deviation is that in field of all the ESR lines together, resolved splittings included, from the couplings of all the cell's In, Ga and H, taken as those isotopes, over all directions, at a g of 2 and in a much greater field. It isn't one line's width, and where one nucleus gives most of it, ESR may see separate lines. In, Ga and Zn count as bonded to O within 2.65, 2.35 and 2.5 Å, and to H within 2.45, 2.2 and 2.25, and H to O within 1.3.", "film's_making": "The film is modelled by 8 cubic, periodic and stoichiometric cells of 168 atoms, with no surface and no hydrogen of their own. A learned potential cooled each from a melt, at 10 K/ps from 1,900 to 700 K, in a swollen box that it then released, which left it less dense, with wider voids. r²SCAN relaxed the cells to zero pressure, though a cube keeps a shear stress of about 1 GPa, and aged them: it put a vacancy (neutral, and +2) or a proton at each O, or a hydride beside each metal atom, relaxed, undid that and relaxed again, and kept any form that was over 0.04 eV lower with no O–O or metal–metal bond. A wider search can still find lower ones. A sputtered or ALD film isn't made so, and its structure may differ.", "known_errors": "Such a form is almost never the stable one, and many sites have none. Of about 2,100, 99% lay over the mean of the two neighbouring charges in HSE06, and a neutral H atom by 1.7 to 3.2 eV. In eight small radicals in r²SCAN, each element's largest principal values were on average within 3% of those of PySCF with all electrons. In another, whose spin lies in a p orbital of O, r²SCAN's isotropic part there was 50% too large, and HSE06's 4%. At a Zn with spin in its d shell, the core's term that is left out can exceed the isotropic coupling. In six defects' cells in r²SCAN, four k-points moved the largest isotropic coupling by at most 3%, though in three the gap closed, so a larger cell, which wasn't tried, might not hold the electron so. LAK's and HSE06's values are at r²SCAN's structure, and would differ at their own. No second code has repeated a film.", "lab_check": "Against the largest principal values at ten nuclei, of interstitial Zn in ZnSe, H in CaF₂, muonium in MgO and the radicals ZnH, GaO and InO, HSE06's median miss was 5%, with eight within 30%, which passes our bars of 15% and three quarters. r²SCAN's was 5%, and LAK's 6%. But the only Ga and In among them, in GaO and InO, were 46 and 68% too small in HSE06, 30 and 44% in r²SCAN, and 10 and 12% in LAK. We found no measured coupling of a vacancy, or in a film.", "series": "Hyperfine couplings: oxygen vacancies in amorphous InGaZnO₄ of low density (5.53 g/cm³)", "cell": {"name": "cell 7, site 120", "atoms_with_no_defect": "In24 Ga24 Zn24 O96", "side_Å": 13.14, "film's_density_g/cm³": 5.53}, "charge": "+1", "metals_about_the_vacant_site_in_the_perfect_film": "In3", "atoms_within_4_Å_of_the_defect_or_described_below,_by_their_numbers_in_this_cell,_xyz_in_Å": "the vacant site: 0.00 0.00 0.00; In 10: 0.34 -0.73 1.77; In 2: 0.83 1.83 0.01; O 107: -1.08 -0.30 -2.03; O 144: 2.04 0.18 -1.51; In 12: -1.05 -2.11 -1.07; O 126: 2.20 -1.22 1.02; O 141: -0.70 -2.50 1.04; Ga 43: 2.32 -1.51 -0.78; In 15: 0.62 0.36 -3.05; O 150: 0.51 2.31 -2.07; O 161: 0.95 -2.82 -1.14; O 143: -1.18 -0.02 3.14; O 111: 1.26 1.92 2.48; O 128: -0.22 3.55 0.68; O 140: 2.78 2.53 0.00; O 151: -3.08 -2.15 -0.47; In 3: 1.04 4.09 2.43; In 8: -0.64 5.61 -0.06", "electrons": "one more than O²⁻, OH⁻, H⁻ and H₂ need", "spin's_spread": {"r²SCAN": 0.055, "LAK": 0.053, "HSE06": 0.046}, "atom_with_the_most_spin_in_its_sphere": {"r²SCAN": "In 2", "LAK": "In 2", "HSE06": "In 2"}, "nuclei,_which_are_any_H_and_the_atoms_with_the_most_spin_or_contact_density": [{"nucleus": "¹¹⁵In of atom 2", "neighbours": "O at 2.07, 2.12, 2.16, 2.51 and 2.55 Å; nearest metal In at 3.14 Å", "from_the_defect_Å": 2.01, "in_the_perfect_film": "O at 2.06, 2.07, 2.08, 2.16 and 2.41 Å; nearest metal In at 3.28 Å", "moved_from_there_Å": 0.07, "spin_in_s,_p_and_d": {"r²SCAN": "0.078 0.065 0.005", "LAK": "0.084 0.073 0.003", "HSE06": "0.090 0.066 0.006"}, "isotropic_coupling_MHz": {"r²SCAN": 2335, "LAK": 2300, "HSE06": 2487}, "principal_values_MHz": {"r²SCAN": [2268, 2270, 2469], "LAK": [2227, 2229, 2445], "HSE06": [2414, 2416, 2632]}}, {"nucleus": "¹¹⁵In of atom 10", "neighbours": "O at 2.06, 2.11, 2.17 and 2.18 Å; nearest metal Ga at 3.01 Å", "from_the_defect_Å": 1.95, "in_the_perfect_film": "O at 2.07, 2.08, 2.08, 2.16 and 2.18 Å; nearest metal Ga at 2.94 Å", "moved_from_there_Å": 0.23, "spin_in_s,_p_and_d": {"r²SCAN": "0.047 0.046 0.013", "LAK": "0.049 0.051 0.012", "HSE06": "0.056 0.048 0.014"}, "isotropic_coupling_MHz": {"r²SCAN": 1415, "LAK": 1382, "HSE06": 1535}, "principal_values_MHz": {"r²SCAN": [1356, 1363, 1527], "LAK": [1319, 1324, 1503], "HSE06": [1471, 1476, 1657]}}, {"nucleus": "¹⁷O of atom 126", "neighbours_(and_how_many_O_each_metal_has)": "Ga at 1.83 Å (4 O), Zn at 1.99 Å (4 O), In at 2.06 Å (4 O)", "from_the_defect_Å": 2.72, "in_the_perfect_film": "Ga at 1.82 Å (4 O), Zn at 1.98 Å (4 O), In at 2.08 Å (5 O)", "moved_from_there_Å": 0.11, "spin_in_s,_p_and_d": {"r²SCAN": "0.005 0.079 0.000", "LAK": "0.005 0.078 0.000", "HSE06": "0.006 0.078 0.000"}, "isotropic_coupling_MHz": {"r²SCAN": -44.0, "LAK": -46.8, "HSE06": -45.2}, "principal_values_MHz": {"r²SCAN": [-28.5, -28.7, -74.9], "LAK": [-32.3, -32.6, -75.4], "HSE06": [-29.5, -29.9, -76.3]}}, {"nucleus": "¹⁷O of atom 111", "neighbours_(and_how_many_O_each_metal_has)": "Zn at 1.96 Å (4 O), Zn at 2.05 Å (4 O), In at 2.19 Å (6 O), In at 2.51 Å (5 O)", "from_the_defect_Å": 3.38, "in_the_perfect_film": "Zn at 1.97 Å (4 O), Zn at 2.04 Å (4 O), In at 2.20 Å (6 O), In at 2.41 Å (5 O)", "moved_from_there_Å": 0.07, "spin_in_s,_p_and_d": {"r²SCAN": "0.007 0.074 0.000", "LAK": "0.007 0.074 0.000", "HSE06": "0.008 0.071 0.000"}, "isotropic_coupling_MHz": {"r²SCAN": -64.4, "LAK": -67.1, "HSE06": -66.7}, "principal_values_MHz": {"r²SCAN": [-50.2, -50.4, -92.5], "LAK": [-53.9, -54.0, -93.4], "HSE06": [-52.4, -52.9, -94.6]}}, {"nucleus": "¹¹⁵In of atom 3", "neighbours": "O at 2.14, 2.19, 2.19, 2.23, 2.32 and 2.33 Å; nearest metal Zn at 3.04 Å", "from_the_defect_Å": 4.88, "in_the_perfect_film": "O at 2.14, 2.20, 2.20, 2.24, 2.27 and 2.32 Å; nearest metal Zn at 3.03 Å", "moved_from_there_Å": 0.04, "spin_in_s,_p_and_d": {"r²SCAN": "0.003 0.001 0.001", "LAK": "0.003 0.001 0.001", "HSE06": "0.003 0.001 0.001"}, "isotropic_coupling_MHz": {"r²SCAN": 85.1, "LAK": 68.6, "HSE06": 77.6}, "principal_values_MHz": {"r²SCAN": [83.5, 83.7, 88.1], "LAK": [67.0, 67.2, 71.6], "HSE06": [76.0, 76.3, 80.6]}}, {"nucleus": "¹¹⁵In of atom 8", "neighbours": "O at 2.07, 2.09, 2.13, 2.14 and 2.24 Å; nearest metal In at 3.01 Å", "from_the_defect_Å": 5.65, "in_the_perfect_film": "O at 2.09, 2.09, 2.10, 2.14 and 2.20 Å; nearest metal In at 3.05 Å", "moved_from_there_Å": 0.05, "spin_in_s,_p_and_d": {"r²SCAN": "0.001 0.000 0.001", "LAK": "0.001 0.000 0.001", "HSE06": "0.001 0.000 0.001"}, "isotropic_coupling_MHz": {"r²SCAN": 26.3, "LAK": 21.1, "HSE06": 20.5}, "principal_values_MHz": {"r²SCAN": [25.0, 25.5, 28.3], "LAK": [19.8, 20.2, 23.3], "HSE06": [19.3, 19.6, 22.6]}}], "ESR_pattern's_standard_deviation_mT": {"whole": {"r²SCAN": 280.7, "LAK": 275.8, "HSE06": 300.4}, "without_the_nucleus_that_adds_most": {"r²SCAN": 145.8, "LAK": 142.3, "HSE06": 158.0}}, "run_times": ["r²SCAN single point with spin, and hyperfine couplings, in VASP (167 atoms): 1,928 s on 16 vCPUs (Intel Xeon).", "LAK single point with spin, and hyperfine couplings, in VASP (167 atoms): 2,577 s on 16 vCPUs (Intel Xeon).", "HSE06 single point with spin, and hyperfine couplings, in VASP (167 atoms): 4,408 s on 32 vCPUs (Intel Xeon)."]}